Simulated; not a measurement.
{"formula": "Y2ScVO6", "space_group": "R3", "property": "infrared spectrum", "method": {"name": "r²SCAN+U (U = 1 eV on V), from the harmonic vibrations at Γ and the Born charges, with those charges from Berry phases, and with the electronic permittivity in HSE06", "program": "dft", "known_error": "In our tests of r²SCAN on 200 measured infrared and Raman lines of 41 crystals, half of the frequencies were within 1.6% and nine in ten within 7%, soft ones worst, but no intensity was compared with a measurement; none of those tests was on a magnet."}, "notes": ["In our tests HSE06's electronic permittivity was 5% below the measured one in MnO, and 7 to 25% below PBEsol+U's in four oxides.", "By symmetry, the optical modes are 9A + 9E, seen in both Raman and infrared spectra.", "Only a few kinds of bond are examined in naming a mode's motion, so it may also stretch others.", "The magnetic order has less symmetry than the atoms, and the modes are averaged over its domains, so any splitting that it causes is left out.", "The lines are at their harmonic, transverse frequencies. Stability away from Γ wasn't calculated. Intensities are areas, averaged over directions and for a mole of the formula as it's written. A relative one has the largest as 100. Brackets give the direction of the field that is absorbed. Only the main shares of the kinetic energy are given.", "The remaining notes are on the crystal's structure and ground state.", "In our tests on oxides, the gap in r²SCAN with a U missed measured ones by 0.5 eV on average, and was about as often too wide as too narrow.", "r²SCAN+U can choose the wrong magnetic order, or give one to a crystal that really has none."], "caution": "The crystal's structure or ground state is in some doubt; see the notes after the results.", "structure": {"cell": {"a": 5.496, "c": 14.077}, "sites": [["Y", "3a", 0, 0, 0], ["Y", "3a", 0, 0, 0.4969], ["Sc", "3a", 0, 0, 0.2209], ["V", "3a", 0, 0, 0.7179], ["O", "9b", 0.0639, 0.3464, 0.7876], ["O", "9b", 0.0702, 0.7121, 0.2898]], "relaxed_in": "r²SCAN+U (U = 1 eV on V)", "starting_structure": "a calculated one from the Alexandria database"}, "values": {"infrared_active_lines": 18, "strongest_line_cm-1": 417, "its_intensity_km_per_mol": 3375, "total_intensity_km_per_mol": 10453, "highest_polar_longitudinal_frequency_cm-1": 704, "lines": [{"frequency_cm-1": 168, "symmetry": "A (∥ c)", "relative_intensity": 0, "raman_active": true, "kinetic_energy": "Y 90%"}, {"frequency_cm-1": 177, "symmetry": "E (⊥ c)", "relative_intensity": 7, "raman_active": true, "kinetic_energy": "Y 84%"}, {"frequency_cm-1": 211, "symmetry": "A (∥ c)", "relative_intensity": 16, "raman_active": true, "kinetic_energy": "Y 51%, O 29%"}, {"frequency_cm-1": 224, "symmetry": "E (⊥ c)", "relative_intensity": 37, "raman_active": true, "kinetic_energy": "O 45%, Y 39%"}, {"frequency_cm-1": 261, "symmetry": "E (⊥ c)", "relative_intensity": 5, "raman_active": true, "kinetic_energy": "O 68%"}, {"frequency_cm-1": 284, "symmetry": "E (⊥ c)", "relative_intensity": 31, "raman_active": true, "kinetic_energy": "O 59%, Sc 29%"}, {"frequency_cm-1": 318, "symmetry": "A (∥ c)", "relative_intensity": 41, "raman_active": true, "kinetic_energy": "O 50%, Sc 31%, V 19%"}, {"frequency_cm-1": 318, "symmetry": "E (⊥ c)", "relative_intensity": 13, "raman_active": true, "kinetic_energy": "O 83%"}, {"frequency_cm-1": 358, "symmetry": "A (∥ c)", "relative_intensity": 0, "raman_active": true, "kinetic_energy": "O 34%, V 31%, Sc 29%"}, {"frequency_cm-1": 365, "symmetry": "A (∥ c)", "relative_intensity": 0, "raman_active": true, "kinetic_energy": "O 68%, V 16%"}, {"frequency_cm-1": 368, "symmetry": "E (⊥ c)", "relative_intensity": 14, "raman_active": true, "kinetic_energy": "V 40%, O 29%, Sc 25%"}, {"frequency_cm-1": 404, "symmetry": "A (∥ c)", "relative_intensity": 16, "raman_active": true, "kinetic_energy": "O 97%"}, {"frequency_cm-1": 417, "symmetry": "E (⊥ c)", "relative_intensity": 100, "raman_active": true, "kinetic_energy": "O 81%"}, {"frequency_cm-1": 458, "symmetry": "E (⊥ c)", "relative_intensity": 0, "raman_active": true, "kinetic_energy": "O 98%"}, {"frequency_cm-1": 490, "symmetry": "A (∥ c)", "relative_intensity": 17, "raman_active": true, "kinetic_energy": "O 97%", "motion": "stretches Sc–O and V–O"}, {"frequency_cm-1": 523, "symmetry": "E (⊥ c)", "relative_intensity": 11, "raman_active": true, "kinetic_energy": "O 97%", "motion": "stretches Sc–O and V–O"}, {"frequency_cm-1": 533, "symmetry": "A (∥ c)", "relative_intensity": 0, "raman_active": true, "kinetic_energy": "O 100%"}, {"frequency_cm-1": 671, "symmetry": "A (∥ c)", "relative_intensity": 0, "raman_active": true, "kinetic_energy": "O 100%", "motion": "stretches V–O and Sc–O"}]}, "ground_state": {"method": "r²SCAN+U", "program": "dft", "energy_above_hull_meV_per_atom": 59, "magnetic_order": "antiferromagnetic", "kind_of_order_is_decided_in_this_method": false}, "notes_on_the_results": {"notes": ["The Born charges, as means over directions and each element's atoms, are 3.88 for Y, 4.03 for Sc, 3.57 for V and −2.56 for O. A line's dipole needn't follow from the mean Born charges, since their principal values run from −3.56 to −1.81 for O.", "The remaining notes are on the crystal's structure and ground state.", "The magnetic order is undecided, since the lowest states are too close to rank with confidence.", "The gap depends on the order: in r²SCAN+U and on the same k-points, another state, with a net moment of 2.0 μB per formula unit, has a gap that is 0.07 eV narrower."]}, "run_times": {"this_property": ["r²SCAN+U finite-difference Γ-point phonons with their ground state (20 atoms, 75 k-points, spin-polarised): 36 min on 16 vCPUs (AMD EPYC).", "r²SCAN+U single point with Berry-phase polarisation, 61 runs (20 atoms, 90 k-points, spin-polarised): 24 to 90 s each on 16 vCPUs, summing to 49 min.", "HSE06 single point (20 atoms, 24 k-points, spin-polarised): 6.0 min on 16 vCPUs (Intel Xeon).", "HSE06 DFPT permittivity and Born charges with their ground state (20 atoms, 24 k-points, further k-points of its own for the field's response, spin-polarised): 21 min on 32 vCPUs (Intel Xeon).", "Together these used 36 vCPU-hours."]}}